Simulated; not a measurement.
{"formula": "Bi8Se7", "space_group": "P-3m1", "property": "phonon spectrum", "method": {"name": "harmonic phonons by finite displacements in r²SCAN+rVV10", "program": "The DFT code for the forces and phonopy 4.13 for the interpolation, with our own scripts for the force constants and sums", "known_error": "In our tests on crystals that r²SCAN makes metals without moments, the entropy at 298 K was typically 2% from the measured one and at worst 13% too low (13 crystals), the highest optical frequency at Γ, without any longitudinal shift, typically 4% and at worst 14% (14), and the zone's boundary wasn't tested."}, "notes": ["The force constants are from frozen waves at 4 distinct wavevectors, on a superlattice that is at least 8 Å across.", "The electrons are smeared by 0.15 eV, which weakens any anomaly that comes from the Fermi surface.", "The sums over the modes are given whether or not the crystal survives to each temperature, and leave out anharmonicity, thermal expansion and the electrons' part.", "The k-points can move a metal's low modes far: in our tests a denser mesh raised one by half in one metal, and made a large imaginary one real in another.", "An instability that the Fermi surface causes between the calculated wavevectors could be missed, as could a weak one to a uniform strain.", "The Debye temperature is that of a Debye spectrum with the same mean frequency, and can lie far from the usual one, which rests on the sound waves.", "The dispersion's lines are in the reciprocal axes of the conventional cell, and run from Γ up to the wave that doubles the primitive cell. A point with * is interpolated, which is least sure for the lowest branches, and can make a real mode imaginary. On a superlattice under 10 Å across, a low mode with * can be off by half or more, as one was in our test of HfVGe. Only the lowest and the highest modes are listed, and … stands for the rest.", "The vibrations are calculated without spin–orbit coupling, which can shift them with such heavy atoms."], "caution": "Some of these results are doubtful; see the notes after them.", "structure": {"cell": {"a": 4.237, "c": 87.811}, "sites": [["Bi", "2c", 0, 0, 0.0685], ["Bi", "2c", 0, 0, 0.1356], ["Bi", "2c", 0, 0, 0.3333], ["Bi", "2c", 0, 0, 0.4004], ["Bi", "2d", "1/3", "2/3", 0.0213], ["Bi", "2d", "1/3", "2/3", 0.0883], ["Bi", "2d", "1/3", "2/3", 0.2861], ["Bi", "2d", "1/3", "2/3", 0.3532], ["Bi", "2d", "1/3", "2/3", 0.4901], ["Bi", "2d", "1/3", "2/3", 0.5571], ["Bi", "2d", "1/3", "2/3", 0.7567], ["Bi", "2d", "1/3", "2/3", 0.8216], ["Se", "1a", 0, 0, 0], ["Se", "2c", 0, 0, 0.1954], ["Se", "2c", 0, 0, 0.265], ["Se", "2c", 0, 0, 0.4603], ["Se", "2d", "1/3", "2/3", 0.1567], ["Se", "2d", "1/3", "2/3", 0.2263], ["Se", "2d", "1/3", "2/3", 0.4217], ["Se", "2d", "1/3", "2/3", 0.6169], ["Se", "2d", "1/3", "2/3", 0.6964], ["Se", "2d", "1/3", "2/3", 0.8819], ["Se", "2d", "1/3", "2/3", 0.9614]], "relaxed_in": "r²SCAN+rVV10", "starting_structure": "a calculated one from the Materials Project"}, "values": {"has_imaginary_modes": null, "highest_frequency_cm-1": 172, "optical_frequencies_at_gamma_cm-1": [6, 6, 6, 6, 8, 8, 11, 11, 11, 11, 15, 15, 15, 15, 15, 15, 20, 20, 20, 20, 22, 22, 22, 22, 22, 22, 23, 23, 28, 28, 31, 32, 33, 39, 39, 39, 39, 40, 40, 40, 40, 40, 40, 40, 40, 40, 40, 66, 66, 68, 68, 69, 70, 70, 77, 77, 77, 77, 83, 83, 84, 84, 85, 85, 86, 86, 86, 86, 107, 107, 107, 107, 107, 107, 107, 107, 108, 108, 127, 127, 127, 127, 127, 127, 128, 128, 128, 128, 128, 129, 129, 130, 130, 130, 130, 130, 131, 135, 135, 135, 135, 135, 135, 135, 135, 135, 135, 138, 138, 138, 138, 145, 148, 149, 152, 152, 154, 154, 158, 159, 159, 162, 162, 166, 166, 170, 170, 170, 172, 172, 172, 172], "frequencies_at_zone_boundary_cm-1": {"A": [3, 3, 3, 3, 4, 4, 9, 9, 9, 9, 12, 12, 13, 13, 14, 14, 16, 16, 19, 19, 20, 20, 21, 21, 22, 22, 22, 22, 23, 23, 23, 27, 30, 31, 33, 33, 39, 39, 39, 39, 40, 40, 40, 40, 40, 40, 40, 40, 40, 40, 66, 66, 68, 68, 69, 70, 70, 77, 77, 77, 77, 83, 83, 83, 83, 85, 85, 86, 86, 86, 86, 107, 107, 107, 107, 107, 107, 107, 107, 108, 108, 127, 127, 127, 127, 127, 127, 128, 128, 128, 128, 128, 129, 129, 130, 130, 130, 130, 130, 131, 135, 135, 135, 135, 135, 135, 135, 135, 135, 135, 138, 138, 138, 138, 146, 146, 150, 151, 152, 154, 154, 158, 158, 160, 161, 162, 166, 166, 170, 170, 170, 172, 172, 172, 172], "M": [34, 34, 34, 34, 34, 37, 37, 38, 38, 38, 43, 43, 43, 43, 44, 44, 44, 44, 44, 45, 45, 46, 46, 46, 48, 48, 48, 48, 48, 54, 54, 54, 54, 54, 54, 54, 54, 54, 54, 55, 55, 55, 55, 67, 67, 68, 68, 70, 71, 71, 81, 81, 85, 85, 86, 86, 87, 87, 87, 87, 88, 88, 88, 88, 88, 89, 89, 89, 89, 89, 90, 113, 113, 113, 113, 113, 113, 114, 114, 115, 115, 118, 118, 118, 118, 119, 119, 119, 121, 121, 121, 122, 122, 122, 122, 126, 126, 126, 127, 127, 128, 128, 129, 129, 129, 129, 129, 129, 129, 129, 130, 130, 132, 132, 136, 136, 137, 138, 138, 140, 140, 149, 150, 150, 150, 150, 150, 150, 152, 152, 152, 155, 155, 158, 158], "L": [34, 34, 34, 34, 34, 37, 37, 38, 38, 38, 43, 43, 43, 43, 44, 44, 44, 44, 44, 45, 45, 46, 46, 46, 48, 48, 48, 48, 48, 54, 54, 54, 54, 54, 54, 54, 54, 54, 54, 54, 55, 55, 55, 67, 67, 68, 68, 70, 71, 71, 81, 81, 85, 85, 86, 86, 87, 87, 87, 87, 88, 88, 88, 88, 89, 89, 89, 89, 89, 89, 90, 113, 113, 113, 113, 113, 113, 114, 114, 115, 115, 118, 118, 118, 118, 119, 119, 119, 121, 121, 121, 122, 122, 122, 122, 126, 126, 126, 127, 127, 128, 128, 129, 129, 129, 129, 129, 129, 129, 129, 130, 130, 132, 132, 136, 136, 137, 138, 138, 140, 140, 149, 150, 150, 150, 150, 150, 150, 152, 152, 152, 155, 155, 158, 158]}, "dispersion_cm-1": {"(ζ, 0, 0)": {"ζ = 0": [0, 0, 0, 6, 6, 6, 6, 8, 8, 11, 11, 11, 11, 15, 15, 15, 15, 15, 15, 20, 20, 21, 21, 22, 22, 22, "…", 166, 166, 170, 170, 170, 172, 172, 172, 172], "ζ = 1/4*": [21, 22, 22, 22, 22, 28, 28, 28, 28, 28, 33, 33, 35, 35, 36, 37, 37, 41, 41, "…", 154, 154, 154, 157, 157, 159, 159], "ζ = 1/2": [34, 34, 34, 34, 34, 37, 37, 38, 38, 38, 43, 43, 43, 43, 44, "…", 150, 150, 152, 152, 152, 155, 155, 158, 158]}, "(ζ, ζ, 0)": {"ζ = 0": [0, 0, 0, 6, 6, 6, 6, 8, 8, 11, 11, 11, 11, 15, 15, 15, 15, 15, 15, 20, 20, 21, 21, 22, 22, 22, "…", 166, 166, 170, 170, 170, 172, 172, 172, 172], "ζ = 1/3*": [38, 38, 38, 38, 38, 38, 38, 38, 38, 38, 46, 46, 47, 47, 47, 47, 47, 47, 47, 47, 47, 48, 48, 48, 54, 54, 54, 54, 54, 60, 60, 60, 60, 65, 65, 65, 65, 65, "…", 138, 138, 138, 138, 138, 138, 138, 144, 144, 144, 144], "ζ = 1/2": [34, 34, 34, 34, 34, 37, 37, 38, 38, 38, 43, 43, 43, 43, 44, "…", 150, 150, 152, 152, 152, 155, 155, 158, 158]}, "(0, 0, ζ)": {"ζ = 0": [0, 0, 0, 6, 6, 6, 6, 8, 8, 11, 11, 11, 11, 15, 15, 15, 15, 15, 15, 20, 20, 21, 21, 22, 22, 22, "…", 166, 166, 170, 170, 170, 172, 172, 172, 172], "ζ = 1/4*": [2, 2, 2, 5, 5, 6, 8, 8, 10, 10, 10, 12, 12, 14, 14, 14, 15, 15, 17, 20, 20, 20, 21, 21, "…", 166, 166, 170, 170, 170, 172, 172, 172, 172], "ζ = 1/2": [3, 3, 3, 3, 4, 4, 9, 9, 9, 9, 12, 12, 13, 13, 14, 14, 16, 16, 19, 19, 20, 20, 21, 21, 22, 22, 22, 22, "…", 166, 166, 170, 170, 170, 172, 172, 172, 172]}}, "density_of_states": {"bin_width_cm-1": 10, "percent_of_modes": [0, 1, 3, 7, 13, 8, 4, 3, 4, 4, 6, 11, 18, 7, 6, 4, 1, 0]}, "mean_frequency_cm-1": 93, "mean_frequency_by_element_cm-1": {"Bi": 73, "Se": 116}, "debye_temperature_of_the_mean_frequency_K": 179, "widest_gap_cm-1": 0, "zero_point_energy_meV_per_atom": 17.3, "vibrational_free_energy_meV_per_atom": {"50 K": 15, "100 K": 7, "200 K": -26, "298 K": -70, "600 K": -251, "1000 K": -551}, "vibrational_entropy_J_per_K_mol_atoms": {"50 K": 10.2, "100 K": 22.8, "200 K": 38.5, "298 K": 48.2, "600 K": 65.5, "1000 K": 78.2}, "isochoric_heat_capacity_J_per_K_mol_atoms": {"50 K": 14.3, "100 K": 21.1, "200 K": 23.9, "298 K": 24.5, "600 K": 24.8, "1000 K": 24.9}, "isochoric_specific_heat_at_298_K_J_per_g_K": 0.165, "mean_on_site_force_constant_N_per_m": {"Bi": 84, "Se": 66}, "rms_displacement_along_one_axis_at_298_K_Å": null, "rms_displacement_along_one_axis_at_0_K_Å": null, "rms_displacement_by_axis_at_298_K_Å": null}, "measured": ["Measured: standard entropy 814.9 J/(mol K) (powder, 298 K, EMF of concentration cells).", "Measured: standard entropy 814.9 J/(mol K), or 54.33 J/(K·mol of atoms) (powder, 298 K, EMF of concentration cells)."], "ground_state": {"method": "r²SCAN+rVV10", "program": "dft", "energy_above_hull_meV_per_atom": 6, "magnetic_order": "none"}, "notes_on_the_results": {"notes": ["The mode of 3 cm⁻¹ at A is within the calculation's noise of zero, and so might be imaginary.", "The zone's boundary is listed only where a wave doubles the cell. The softest mode there has 76% of its kinetic energy on Bi and 24% on Se, and moves the atoms mostly perpendicular to c.", "The spectrum has no gap wider than 6 cm⁻¹.", "A mode at Γ or on the zone's boundary is too soft, beside the calculation's noise, to be sure of its frequency or that it's real, so the displacements are unsettled and may be far off, and the sums at 50 to 200 K are less sure than the rest.", "It's calculated as a metal, without LO–TO splitting, so if the real crystal has a gap, the top of each band of modes may be too low.", "The remaining notes are on the crystal's structure and ground state.", "The ground state's bands, in r²SCAN+rVV10, touch or overlap only slightly, and that functional can close a real gap."]}, "run_times": {"this_property": ["r²SCAN+rVV10 single point, 49 runs (45 atoms, 200 k-points): 4.0 to 12 min each on 16 vCPUs (AMD EPYC), summing to 6.3 h.", "r²SCAN+rVV10 single point, 115 runs (90 atoms, 100 k-points): 5.8 to 25 min each on 32 vCPUs, summing to 26 h.", "phonopy, phonon spectrum and thermal properties from given force constants (45 atoms): 4 s on 4 vCPUs (AMD EPYC).", "phonopy, phonon density of states from given force constants (45 atoms): 2 s on 4 vCPUs (AMD EPYC).", "phonopy, phonon dispersion from given force constants (45 atoms): 2 s on 4 vCPUs (AMD EPYC).", "Together these used 947 vCPU-hours."]}}